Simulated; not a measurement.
{"formula": "Ba2TiSnO6", "space_group": "Fm-3m", "property": "point defect", "of": {"defect": "Sn on Ti's site"}, "method": {"name": "HSE06 supercell at one k-point, with the atoms held where r²SCAN left them after a search in PBEsol, and corrected for its size", "program": "VASP 6.6.1, with our DFT code for the band gap and the permittivities, and pydefect 0.10.1 for the correction"}, "notes": ["An electron that might trap itself beside it wasn't sought. Only the nearest neighbours are listed, so longer bonds may be left out.", "In such a compound of Ti, HSE06's gap may be too wide as well as too narrow, and the levels' depths err with it.", "The remaining notes are on the crystal's structure and ground state.", "In a wide-gap oxide of Ti, V, Nb, Ta, Mo or W, the gap in r²SCAN is typically 0 to 15% below the measured edge of absorption, by our tests."], "caution": "Some of these results are doubtful; see the notes after them.", "values": {"host_band_gap_eV": 4.48, "stable_charges": [0], "further_charges_may_be_stable": true, "transition_levels": []}, "structure": {"cell": {"a": 8.124}, "sites": [["Ba", "8c", 0.25, 0.25, 0.25], ["Ti", "4a", 0, 0, 0], ["Sn", "4b", 0.5, 0.5, 0.5], ["O", "24e", 0.2441, 0, 0]], "relaxed_in": "r²SCAN", "starting_structure": "a calculated one from the Alexandria database"}, "ground_state": {"method": "r²SCAN", "program": "our DFT code", "energy_above_hull_meV_per_atom": 0, "magnetic_order": "none"}, "notes_on_the_results": {"notes": ["Charges from +2 to −2 were calculated, in a supercell of 60 atoms whose images lie 9.9 Å apart. There, at one mean-value k-point, away from Γ, VASP relaxed 15 defect structures with PBEsol, and then, with r²SCAN, the best at each charge that the defect held. A relaxation stops, often at its first step in the second functional, once it is predicted to gain under 4 meV more in the first or 8 meV in the second, and that gain is counted. One that runs out of steps may have up to 50 meV left. The size correction (after Kumagai and Oba) uses a static permittivity of 30.", "VASP then ran HSE06 on two of the defect's structures and on the perfect cell, with the atoms held. Those are the states that were stable in r²SCAN or might become so, and the hybrid hasn't tested any other charge. The valence-band top is the perfect cell's highest level, moved by r²SCAN's step from its k-point to the true top, and the gap of 4.5 eV is HSE06's by our DFT code. These values leave out spin–orbit coupling, which hardly changes the ground state's gap.", "The study in r²SCAN has these doubts. A hole traps itself beside it by 0.09 eV, and in the perfect crystal by 0.24 eV, so the defect hardly binds it, and the energy and levels at a charge of +1 aren't counted. The hybrid ran only on its structures, so a level beside a charge of +1 isn't settled here either.", "The defect is neutral at every Fermi level, with no level found in the gap. No positive state was found to be stable in the gap (though the crossing (+1/0) lies only 0.14 eV inside the valence band). No negative state was found to be stable in the gap.", "Counting from the valence-band top, the study from r²SCAN's energies, in the same gap, has (+1/0) at 0.09 eV. That study's energy at a charge of +1 isn't plain r²SCAN's, whose self-interaction tends to spread a carrier. The trapped hole's energy is taken from its orbital, as calculated in the same structure without that carrier. Not all of that study's levels are settled.", "At a charge of 0, it has 6 O at 2.04 Å, where Ti had 6 O at 1.98 Å."], "on_the_method": {"known_error": "This sort of defect wasn't checked systematically, but donors' levels deeper than 0.1 eV were 0.3 eV from measured ones on average, and anion vacancies' 0.5 eV."}}, "run_times": {"this_property": ["Our DFT code, HSE06 single point (10 atoms, 4×4×4 k-mesh): 8 s on 16 vCPUs (AMD EPYC).", "Our DFT code, r²SCAN single point with band energies (10 atoms, 5×5×5 k-mesh, bands at 4 k-points): 8 s on 4 vCPUs (Intel Xeon).", "Our DFT code, r²SCAN DFPT Γ-point phonons, permittivity and Born charges with their ground state (10 atoms, 4×4×4 k-mesh, further k-points of its own for the field's response): 24 s on 4 vCPUs (AMD EPYC).", "pydefect, finite-size charge corrections, 19 runs: 1 to 4 s each on 4 vCPUs (AMD EPYC), summing to 39 s.", "Its runs, timed or not, include those on the perfect crystal, and the semilocal search for the defect's structures."]}}